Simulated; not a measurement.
{"formula": "Ca2CuAg", "space_group": "P2_1/m", "property": "optical response and colour of a metal", "method": {"name": "r²SCAN", "program": "dft", "known_error": "In our tests on 21 metals, its reflectance near 633 nm missed the measured one by 4 percentage points in the median, but by 19 to 28 in copper, TiN and AuAl₂, and in an earlier test by 38 in VN."}, "notes": ["The spectrum is that of independent particles, without local fields or spin–orbit coupling. The free electrons' damping isn't calculated, but taken as 0.1 eV. The transitions between bands are smeared by 0.1 eV, and their lifetimes, which would smooth peaks and dips, are left out.", "A reflectance is a flat surface's at normal incidence, and the colour is that of its mirror reflection in daylight. They and ε are means over polarisations. The film is free-standing and has that mean ε, and the sunlight is AM1.5G. The sphere is far smaller than the wavelength, and a value for a range is a mean over photon energy. The dip is the lowest clear local minimum from 390 to 750 nm, and its place is only rough.", "r²SCAN puts the filled d bands of Cu and Ag too high, so any transitions from them begin too low, in a true metal by some tenths of an eV.", "The lowest plasmon is taken as the first energy at which ε₁ rises through zero with an ε₂ under 2, or under 5 if that zero is sharp. The strongest peak of energy loss can lie far higher. Over 8 eV ε₁ often grazes zero, so the plasmon can be many eV wide, and another zero could have counted. Its energy hasn't been tested against measurement."], "structure": {"cell": {"a": 5.894, "b": 4.396, "c": 8.334, "beta": 110.56}, "sites": [["Ca", "2e", 0.2075, 0.25, 0.4264], ["Ca", "2e", 0.7187, 0.25, 0.9315], ["Cu", "2e", 0.1537, 0.25, 0.7838], ["Ag", "2e", 0.6474, 0.25, 0.2823]], "relaxed_in": "r²SCAN", "starting_structure": "a calculated one from the Alexandria database"}, "values": {"unscreened_plasma_energy_of_free_electrons_eV": 4.93, "least_unscreened_plasma_energy_over_polarisations_eV": 4.19, "polarisation_of_plasmon_and_onset": "in the direction in which the crystal conducts best", "lowest_plasmon_eV": 8.69, "interband_onset_eV": null, "reflectance_percent": {"450 nm": 60, "550 nm": 71, "633 nm": 67, "650 nm": 66}, "permittivity_at_633_nm": {"ε1": -10, "ε2": 12}, "dip_in_reflectance": {"wavelength_nm": 690, "reflectance_percent": 65}, "interband_ε2": {"0.5 eV": 37, "0.75 eV": 44, "1 eV": 25, "1.25 eV": 16, "1.5 eV": 12, "2 eV": 11, "3 eV": 3.9, "5 eV": 2.2}, "plasmonic_quality_−ε1/ε2_at_633_nm": 0.84, "colour_CIELAB": {"L*": 87, "a*": -4, "b*": 7, "C*": 9}, "sunlight_absorbed_by_an_opaque_piece_percent": 30, "daylight_through_a_10_nm_film_percent": 42, "width_of_hyperbolic_range_eV": 0.0, "absorption_of_a_small_sphere_in_water_um2_per_um3": {"400 to 700 nm": 40, "700 to 1350 nm": 6.1}, "mean_interband_ε2_from_800_to_2500_nm": 27}, "ground_state": {"method": "r²SCAN", "program": "dft", "energy_above_hull_meV_per_atom": 19, "magnetic_order": "none"}, "notes_on_the_results": {"notes": ["The free electrons' plasma energy is 4.93 eV (6.0 along b, 4.5 at 39° from c and 4.2 at 19° from a). The plasmon is given for light polarised in the direction in which the crystal conducts best. That polarisation's ε₁ first rises through zero at 5.61 eV, but with an ε₂ of 2.1 that is too damped to count as a plasmon. With such a loss a zero counts only if its width is under a fifth of its energy, and this one's width is 3.41 eV. The lowest zero that is sharp, or has little loss, is the plasmon at 8.69 eV.", "Up to 8 eV, the mean ε₂ of the transitions between bands has a local peak of 3.0 at 6.3 eV. For light polarised in the direction in which the crystal conducts best, the ε₂ of the transitions between bands is already over 1 at 0.3 eV, the lowest energy that is looked at, so no onset is given. A clear window, in which it stays under 1 just above the plasmon, is looked for only where the plasmon lies under 5 eV.", "At 633 nm, depending on the polarisation, the reflectance runs from 62 to 71%, a contrast of 10 points by the unrounded values.", "Between 0.5 and 5 eV, a small sphere of it in water absorbs with its most prominent peak at 3.64 eV, where its cross-section for each volume is 101 μm² per μm³ and ε is −2.7 + 2.7i for the polarisation that absorbs most. The sphere's plasmon needs ε₁ near −3.5 and a small ε₂.", "From 5.79 eV to 6.37 eV, ε₁ is negative for one polarisation and positive for another, and that is the widest of several such stretches. But to count as hyperbolic it has to be larger in size than ε₂ in both, and no such range is 0.05 eV wide. Within that stretch it comes nearest at 6.12 eV, where ε is −0.43 + 2.6i at 21° from a and 1.1 + 3.5i at 42° from c."]}, "run_times": {"this_property": ["r²SCAN single point with independent-particle optics (8 atoms, 288 k-points, 144-point k-mesh for the optics, 137 bands, k·p interpolation between the k-points): 2.5 min on 4 vCPUs (Intel Xeon)."]}}